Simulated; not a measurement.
{"formula": "K2C4O2S2·2H2O", "space_group": "P2_1/c", "property": "Bader charges", "method": {"name": "r²SCAN+rVV10, with Bader's analysis of the density", "program": "our DFT code", "known_error": "In our tests on over 100 crystals, our DFT code's and VASP's mean charges of an element differed by 0.01 e in the median, and by about 0.3 e at most, in perchlorates, where our DFT code's match a calculation with all the electrons."}, "notes": ["Sites are numbered by element in the order of the structure's list, and are given only where an element's atoms differ by 0.05 e or more.", "A Bader charge is not an oxidation state: in a salt it's usually smaller, and in an alloy it also counts how the atoms share the space.", "Our own script averages the atoms' charges, and gives any maximum of the density on a bond between two like atoms of a non-metal or metalloid to those atoms.", "The remaining notes are on the crystal's structure and ground state.", "The gap in r²SCAN+rVV10 is typically 20 to 30% too narrow, by our tests."], "structure": {"cell": {"a": 7.243, "b": 8.285, "c": 8.076, "beta": 112.66}, "sites": [["K", "4e", 0.1242, 0.1564, 0.2306], ["H", "4e", 0.1913, 0.5636, 0.0744], ["H", "4e", 0.2168, 0.7614, 0.6358], ["C", "4e", 0.3495, 0.0246, 0.9608], ["C", "4e", 0.4967, 0.0455, 0.8788], ["O", "4e", 0.1155, 0.6626, 0.0622], ["O", "4e", 0.1697, 0.056, 0.9157], ["S", "4e", 0.4953, 0.1161, 0.6847]], "relaxed_in": "r²SCAN+rVV10", "starting_structure": "a calculated one from the Materials Cloud three-dimensional crystals database, as copied in the data set Massive Atomic Diversity"}, "values": {"mean_charges_e": {"K": 0.88, "H": 0.58, "C": 0.27, "O": -1.25, "S": -0.09}, "charges_of_unlike_sites_e": {"C1": 0.97, "C2": -0.42, "O1": -1.21, "O2": -1.29}, "mean_basin_volumes_Å3": {"K": 20.1, "H": 2.6, "C": 9.0, "O": 18.7, "S": 31.1}}, "ground_state": {"method": "r²SCAN+rVV10", "program": "our DFT code", "energy_above_hull_meV_per_atom": 180, "magnetic_order": "none"}, "run_times": {"this_property": ["Our DFT code, r²SCAN+rVV10 single point with Bader charges (32 atoms, 90 k-points): 22 s on 16 vCPUs (AMD EPYC)."]}}